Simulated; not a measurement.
{"formula": "PbSeO3", "space_group": "P2_1/c", "property": "spin–orbit splittings at the band edges", "method": {"name": "r²SCAN with spin–orbit coupling", "program": "dft", "known_error": "In our tests on 11 semiconductors with no atom heavier than tellurium, r²SCAN's split-off energies were typically 5% under the measured ones (in Carrier and Wei, arXiv:cond-mat/0403409), while its gaps are usually too narrow, and its spin splittings have had only one test against measurement (Sakano et al., arXiv:1205.3005)."}, "notes": ["The bands, and so the gap, were made self-consistent with spin–orbit coupling, with no atom moved.", "The crystal has an inversion, which with time reversal keeps every level twofold, so no band's spins are split.", "The ground state's gap with the coupling is from another run, whose band edges were sought in another way.", "Coordinates of k are in the reciprocal axes of the conventional cell.", "The remaining notes are on the crystal's structure and ground state.", "The gap in r²SCAN is typically 20 to 30% too narrow, by our tests.", "With spin–orbit coupling a gap in r²SCAN is usually too narrow, so it needn't be nearer the real one than the gap without."], "caution": "The crystal's structure or ground state is in some doubt; see the notes after the results.", "values": {"r²SCAN_gap_without_the_coupling_eV": 3.76, "r²SCAN_gap_with_the_coupling_eV": 3.42, "valence_top_at": "near k = (0.33, 0, −0.33)", "conduction_bottom_at": "near k = (0.15, 0.5, −0.29)", "valence_spin_splitting_meV": 0, "valence_spin_splitting_coefficient_α_eV_Å": 0, "conduction_spin_splitting_meV": 0, "conduction_spin_splitting_coefficient_α_eV_Å": 0}, "measured": ["Measured on PbSeO3 (P21/m): band gap 3.17 eV."], "structure": {"cell": {"a": 9.21, "b": 8.089, "c": 8.873, "beta": 103.71}, "sites": [["Pb", "4e", 0.0011, 0.1633, 0.1756], ["Pb", "4e", 0.3981, 0.6843, 0.7727], ["Se", "4e", 0.203, 0.5071, 0.0502], ["Se", "4e", 0.3217, 0.1006, 0.9417], ["O", "4e", 0.1304, 0.6761, 0.1244], ["O", "4e", 0.1329, 0.1283, 0.8739], ["O", "4e", 0.1551, 0.5561, 0.8564], ["O", "4e", 0.3269, 0.6104, 0.4572], ["O", "4e", 0.352, 0.156, 0.13], ["O", "4e", 0.3866, 0.5544, 0.1018]], "relaxed_in": "r²SCAN", "starting_structure": "a measured one from the Crystallography Open Database"}, "ground_state": {"method": "r²SCAN", "program": "dft", "energy_above_hull_meV_per_atom": 0, "magnetic_order": "none"}, "notes_on_the_results": {"notes": ["Without the coupling, neither edge is a threefold level that lies clear of the other bands, so no split-off energy is given.", "The remaining notes are on the crystal's structure and ground state.", "The ground state's band edges weren't searched for again with spin–orbit coupling, so its gap with that may be too wide."]}, "run_times": {"this_property": ["r²SCAN+SOC single point with band energies (40 atoms, 18 k-points, with a search for the band edges over many further k-points): 62 s on 16 vCPUs (AMD EPYC)."]}}